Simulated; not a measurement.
{"formula": "Fe3Al", "space_group": "P2/m", "property": "electric field gradients and quadrupole couplings", "method": {"name": "r²SCAN", "program": "dft", "known_error": "In our tests on 74 crystals, none a known magnet or with a U, 83 quadrupole couplings lay typically 10% from the measured ones, but small ones can be far off, and in four salts with nearly degenerate d orbitals Fe's Mössbauer splittings were mostly 1.6 to 3 times too large."}, "notes": ["The gradients are for atoms at rest. Vzz is the tensor's principal value of largest size. A coupling is the size of eQVzz/h, for the isotope's tabulated quadrupole moment Q (Stone, IAEA, INDC(NDS)-0833, 2021). A site's number counts its element's sites in the structure's order.", "The gradients are those of the magnetic state, whose order, uneven filling of the orbitals or slight distortion can give a site a gradient or an asymmetry that the structure's symmetry forbids. Where it makes a site's atoms differ, the largest is given. An NQR line leaves out the hyperfine field of that order, which would split it.", "The remaining notes are on the crystal's structure and ground state.", "r²SCAN puts the magnetic metals Cr, Fe and Co too low in energy beside many of their compounds, so one that has been made can seem unstable, most of all where that element is among its competing phases.", "r²SCAN can give a metal moments that are too large, or that the real one lacks, and can choose the wrong order."], "caution": "Some of these results are doubtful; see the notes after them.", "values": {"sites": {"Fe1": {"Vzz_1e21_V_per_m2": 5.72, "asymmetry": 0.53}, "Fe2": {"Vzz_1e21_V_per_m2": 2.57, "asymmetry": 0.31}, "Al": {"Vzz_1e21_V_per_m2": 1.07, "asymmetry": 0.35, "Vzz_axis": "towards a neighbouring Al", "isotope": "27Al", "quadrupole_coupling_size_MHz": 3.8, "highest_NQR_line_MHz": 1.11}}}, "structure": {"cell": {"a": 2.527, "b": 4.047, "c": 4.861, "beta": 100.58}, "sites": [["Fe", "1a", 0, 0, 0], ["Fe", "2n", 0.2333, 0.5, 0.756], ["Al", "1g", 0.5, 0, 0.5]], "relaxed_in": "r²SCAN", "starting_structure": "a calculated one from the Alexandria database"}, "ground_state": {"method": "r²SCAN", "program": "dft", "energy_above_hull_meV_per_atom": 47, "magnetic_order": "ferromagnetic"}, "notes_on_the_results": {"notes": ["By Löwdin's projections, Al's p orbital along the axis of Vzz holds 0.82 electrons, and the two across it 0.99 each on average. These counts move charge from anions to cations, so they compare only between sites with like neighbours, and to about 0.03 electron. In our tests an imbalance of under 0.2 electron followed the gradient poorly.", "At Fe1 and Fe2, a coarser mesh of k-points may change the gradient by up to a quarter, or by 0.04 × 10²¹ V/m² where it is small.", "The remaining notes are on the crystal's structure and ground state.", "The crystal lies 47 meV per atom above another structure of this formula, one from our own calculations in space group R-3m."]}, "run_times": {"this_property": ["r²SCAN single point with electric field gradients, 2 runs (4 atoms, spin-polarised): 2.1 min (7,680 k-points) and 3.2 min (20,808 k-points) on 16 vCPUs (Intel Xeon).", "r²SCAN single point (4 atoms, 4,508 k-points, spin-polarised): 33 s on 16 vCPUs (AMD EPYC).", "Together these used 95 vCPU-minutes."]}}